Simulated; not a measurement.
{"formula": "Ni14CuGe", "space_group": "Amm2", "property": "Bader charges", "method": {"name": "r²SCAN, with Bader's analysis of the density", "program": "our DFT code", "known_error": "In our tests on over 100 crystals, our DFT code's and VASP's mean charges of an element differed by 0.01 e in the median, and by about 0.3 e at most, in perchlorates, where our DFT code's match a calculation with all the electrons."}, "notes": ["Sites are numbered by element in the order of the structure's list, and are given only where an element's atoms differ by 0.05 e or more.", "A Bader charge is not an oxidation state: in a salt it's usually smaller, and in an alloy it also counts how the atoms share the space.", "Our own script averages the atoms' charges, and gives any maximum of the density on a bond between two like atoms of a non-metal or metalloid to those atoms.", "Electrons between the atoms, as in an electride, count as an atom's unless the density has a maximum there.", "The remaining notes are on the crystal's structure and ground state.", "r²SCAN can give a metal moments that are too large, or that the real one lacks, and can choose the wrong order."], "values": {"mean_charges_e": {"Ni": -0.01, "Cu": 0.03, "Ge": 0.16}, "charges_of_unlike_sites_e": {"Ni1": 0.01, "Ni2": 0.02, "Ni3": 0.01, "Ni4": -0.01, "Ni5": -0.02, "Ni6": -0.06, "Ni7": -0.01}, "mean_basin_volumes_Å3": {"Ni": 10.6, "Cu": 10.4, "Ge": 12.3}}, "structure": {"cell": {"a": 8.113, "b": 4.958, "c": 8.538}, "sites": [["Ni", "2a", 0, 0, 0], ["Ni", "2a", 0, 0, 0.5004], ["Ni", "4c", 0.2465, 0, 0.1671], ["Ni", "4c", 0.2487, 0, 0.6671], ["Ni", "4d", 0, 0.2495, 0.75], ["Ni", "4e", 0.5, 0.2493, 0.0839], ["Ni", "8f", 0.2475, 0.25, 0.9177], ["Cu", "2b", 0.5, 0, 0.3341], ["Ge", "2b", 0.5, 0, 0.8351]], "relaxed_in": "r²SCAN", "starting_structure": "a calculated one from the Alexandria database"}, "ground_state": {"method": "r²SCAN", "program": "our DFT code", "energy_above_hull_meV_per_atom": 47, "magnetic_order": "ferromagnetic"}, "run_times": {"this_property": ["Our DFT code, r²SCAN single point with Bader charges (16 atoms, 1,296 k-points, spin-polarised): 11 min on 16 vCPUs (Intel Xeon)."]}}